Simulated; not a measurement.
{"formula": "MnF4", "space_group": "I4_1/a", "property": "dielectric response", "method": {"name": "r²SCAN+U (U = 1.7 eV on Mn) finite displacements for the vibrations and the Born charges, by forces and Berry phases, and HSE06 perturbation theory for the electronic permittivity, at 0 K, in its magnetic order", "program": "dft", "known_error": "In our tests of this method on magnetic insulators in which HSE06 gave a value, most of them with a U, the electronic permittivity was typically 5% from the measured one (12 crystals, whose mean errors reached 10%), and the static one typically 7% (15, many measured at room temperature, whose mean errors reached 21%)."}, "notes": ["Perturbation theory here doesn't take r²SCAN with spin, so the electronic permittivity is HSE06's, on the same structure.", "The indices and the reflectance, at normal incidence, hold well below the gap and above the vibrations, and the polarisability is by Clausius and Mossotti's relation. A single permittivity is a mean over directions, and the single index and the reflectance follow from the mean electronic permittivity. The principal indices are listed lowest first, and the birefringence is their spread.", "Tensors have x along a and y in the plane of a and b, and a Born tensor is that of the atom at its site's listed position, with a row for each direction of the field. An element's sites are numbered in the structure's order.", "The listed frequencies are harmonic, at Γ and transverse, with each degenerate set given once. Stability away from Γ wasn't calculated.", "The remaining notes are on the crystal's structure and ground state.", "In our tests on five chlorides and bromides, the gap in r²SCAN with a U was up to 1.5 eV too narrow. We have tested no fluoride, whose gap may be several eV too narrow.", "r²SCAN+U can choose the wrong magnetic order, or give one to a crystal that really has none."], "caution": "The crystal's structure or ground state is in some doubt; see the notes after the results.", "structure": {"origin_choice": 2, "cell": {"a": 12.611, "c": 6.061}, "sites": [["Mn", "16f", 0.1203, 0.12, 0.2634], ["F", "16f", 0.0254, 0.3822, 0.2194], ["F", "16f", 0.0296, 0.3612, 0.7993], ["F", "16f", 0.1128, 0.0206, 0.4535], ["F", "16f", 0.1308, 0.017, 0.0264]], "relaxed_in": "r²SCAN+U (U = 1.7 eV on Mn)", "starting_structure": "a calculated one from the Materials Project"}, "values": {"static_permittivity": 5.2, "electronic_permittivity": 2.71, "ionic_permittivity": 2.5, "refractive_index": 1.65, "principal_refractive_indices": [1.581, 1.676, 1.676], "birefringence": 0.094, "reflectance_below_the_gap": 0.059, "electronic_polarisability_Å3_per_formula_unit": 5.21, "static_permittivity_tensor": [[5.93, 0, 0], [0, 5.93, 0], [0, 0, 3.74]], "electronic_permittivity_tensor": [[2.81, 0, 0], [0, 2.81, 0], [0, 0, 2.5]], "born_charges_e": [{"site": "Mn", "mean": 3.86, "tensor": [[4.27, 0.01, 0.19], [0.01, 4.11, 0.01], [0.7, 0.08, 3.19]]}, {"site": "F1", "mean": -1.26, "tensor": [[-2.45, 0.08, 0.98], [0.05, -0.47, -0.02], [0.92, -0.03, -0.86]]}, {"site": "F2", "mean": -0.71, "tensor": [[-0.95, -0.06, -0.48], [-0.05, -0.44, -0.03], [-0.45, -0.01, -0.76]]}, {"site": "F3", "mean": -0.7, "tensor": [[-0.4, -0.04, 0.03], [-0.04, -0.93, 0.51], [0.01, 0.41, -0.78]]}, {"site": "F4", "mean": -1.18, "tensor": [[-0.43, 0.05, 0.02], [0.08, -2.31, -0.84], [0.03, -0.82, -0.79]]}], "infrared_active_frequencies_cm-1": [86, 92, 139, 145, 167, 175, 193, 197, 251, 259, 276, 279, 288, 293, 326, 328, 355, 376, 397, 420, 494, 510, 567, 589, 738, 744, 747, 763], "permittivity_that_each_adds": [0.08, 0.0, 0.0, 0.02, 0.0, 0.02, 0.05, 0.0, 0.0, 0.1, 0.04, 0.36, 0.13, 0.0, 0.01, 0.0, 0.0, 0.03, 0.03, 0.15, 1.12, 0.01, 0.0, 0.13, 0.08, 0.06, 0.05, 0.01], "other_optical_frequencies_cm-1": [65, 78, 83, 92, 97, 110, 119, 119, 125, 143, 152, 156, 167, 169, 188, 198, 203, 206, 208, 210, 228, 240, 244, 244, 251, 276, 280, 280, 299, 305, 311, 315, 329, 333, 341, 349, 353, 357, 369, 385, 394, 400, 403, 413, 493, 495, 496, 498, 502, 587, 589, 602, 733, 742, 745, 755, 755, 757, 763, 766], "highest_polar_longitudinal_frequency_cm-1": 789}, "ground_state": {"method": "r²SCAN+U", "program": "dft", "energy_above_hull_meV_per_atom": 0, "magnetic_order": "antiferromagnetic", "kind_of_order_is_decided_in_this_method": false}, "notes_on_the_results": {"notes": ["Of the 2.50 that the ions add to the mean permittivity, 1.12 comes from the vibration at 494 cm⁻¹ (kinetic energy 62% F and 38% Mn) and 0.36 from that at 279 cm⁻¹ (83% F and 17% Mn). The lowest vibration that adds 0.1 or more is at 259 cm⁻¹ (96% F), and adds 0.10. The polar vibrations' mean frequency, weighted by what each adds and taken over inverse squares, is 365 cm⁻¹. That leaves out those under 145 cm⁻¹, which together add only 0.08.", "The lowest optical vibration's kinetic energy is 100% F, and the highest one's 67% F and 33% Mn.", "The structure's symmetry forbids piezoelectricity.", "For comparison, the crystal was relaxed again and calculated wholly in PBEsol, with a U of 3.9 eV on Mn. Its volume there is 8.2% larger. Its gap on the k-mesh is then 2.00 eV. That gives a mean electronic permittivity of 2.88 and a static one of 5.17, with the lowest vibration at 57 cm⁻¹. That relaxation, and any run in PBEsol with phonons or Berry phases, count in this record's times, but not in its values.", "The remaining notes are on the crystal's structure and ground state.", "The magnetic order is undecided, since the lowest states are too close to rank with confidence.", "The gap depends on the order: in r²SCAN+U and on the same k-points, another state, with a net moment of 3.0 μB per formula unit, has a gap that is 0.26 eV narrower."]}, "run_times": {"this_property": ["r²SCAN+U finite-difference Γ-point phonons with their ground state (40 atoms, 45 k-points, spin-polarised): 91 min on 16 vCPUs (AMD EPYC).", "r²SCAN+U single point with Berry-phase polarisation, 31 runs (40 atoms, 5×5×5 k-mesh, spin-polarised): 5.8 to 18 min each on 16 vCPUs, summing to 6.4 h.", "HSE06 single point (40 atoms, 3×3×3 k-mesh, spin-polarised): 3.0 min on 16 vCPUs (AMD EPYC).", "HSE06 DFPT permittivity and Born charges with their ground state (40 atoms, 3×3×3 k-mesh, spin-polarised): 45 min on 32 vCPUs (AMD EPYC).", "PBEsol+U single point (40 atoms, 24 k-points, spin-polarised): 55 s on 4 vCPUs (AMD EPYC).", "PBEsol+U single point (40 atoms, 81 k-points, spin-polarised): 31 s on 16 vCPUs (AMD EPYC).", "PBEsol+U relaxation, 2 runs (40 atoms, 24 k-points, spin-polarised): 20 s (2 steps) and 36 s (8 steps) on 16 vCPUs (AMD EPYC).", "PBEsol+U single point with band energies, 2 runs (40 atoms, 81 k-points, spin-polarised): 47 s (bands at 16 k-points) and 64 s (bands at 38 k-points) on 16 vCPUs (AMD EPYC).", "PBEsol+U DFPT Γ-point phonons, permittivity and Born charges with their ground state (40 atoms, 32 k-points, further k-points of its own for the field's response, spin-polarised): 7.4 min on 16 vCPUs (AMD EPYC).", "Together these used 154 vCPU-hours."]}}